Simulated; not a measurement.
{"formula": "CePrO2Te", "space_group": "I4mm", "property": "relaxed structure and formation energy", "method": {"name": "r²SCAN", "program": "our DFT code", "known_error": "On compounds of trivalent lanthanides with 4f in the core in our tests, it missed measured volumes by 1.5% and five formation enthalpies by 0.1 eV per atom on average. Its competing phases and elements may have used any of our builds. Put on one zero, their energies agreed within 0.13 meV per atom in nine of ten, but about one magnetic run in fifty ended in another state."}, "notes": ["A learned potential took the relaxation's first steps, and DFT finished it. No distortion of lower symmetry was looked for, except any that an order of spins or orbitals brings, so the crystal may be unstable against one.", "The values with spin–orbit coupling rest on a further run, with no atom moved and the spins started along c. All the others leave it out. In our tests on six compounds, our DFT code and VASP differed by 0.01 eV per atom on average in the coupling's effect on the formation energy.", "The hull is built from a list of measured and predicted phases of these elements, in the same method. Most of those were relaxed by a learned potential and then loosely by DFT, which in a few left the potential's cell as it was.", "Our list of phases has no other structure of this formula, so none was compared.", "Pr is calculated as trivalent, with its 4f electrons held in the core, so their moment and levels are left out. Its PAW file is pslibrary's, regenerated with an added f projector that was set by agreement with VASP.", "Beside the open 4f shell of trivalent Ce, Eu or Yb, the gap in r²SCAN usually opens at the 4f levels, and was 4 to 8 times too narrow in our tests on five oxides.", "Its values with spin–orbit coupling are our DFT code's without it, plus the changes that VASP finds in r²SCAN, since our DFT code can't add it with our PAW files that hold 4f electrons in the core.", "r²SCAN can choose the wrong magnetic order, or give one to a crystal that really has none.", "The moment on Ce is the spin alone, without the orbital moment, which opposes the spin and is usually larger."], "caution": "Some of these results are doubtful; see the notes after them.", "values": {"formation_energy_eV_per_atom": -3.177, "energy_above_hull_meV_per_atom": 0, "band_gap_eV": 0.62, "gap_is_direct": false, "least_direct_gap_eV": 0.64, "density_g_per_cm3": 6.73, "volume_Å3_per_atom": 21.75, "magnetic_order_without_the_4f_moments_of_Pr": "ferromagnetic", "kind_of_order_is_decided_in_this_method": false, "net_moment_without_the_4f_moments_of_Pr_μB_per_formula_unit": 1.0, "formation_energy_with_spin_orbit_eV_per_atom": -3.165, "band_gap_with_spin_orbit_eV": 0.57, "dimensions_of_bonding": 3, "is_polar": true, "nearest_neighbours_Å": {"Ce–O": 2.35, "Pr–O": 2.38, "Pr–Te": 3.53}, "neighbours": {"Ce": "4 O at 2.35 Å and 4 Te at 3.58 Å [CeO₄Te₄ square antiprism]", "Pr": "4 O at 2.38 Å and 4 Te at 3.53 Å [PrO₄Te₄ square antiprism]", "O": "2 Ce at 2.35 Å and 2 Pr at 2.38 Å", "Te": "4 Pr at 3.53 Å and 4 Ce at 3.58 Å"}, "shortest_distances_of_other_pairs_Å": {"Ce–Pr": 3.74}, "lowest_mixture_of_other_formulas": [{"formula": "Ce2O2Te", "space_group": "I4/mmm", "share_of_atoms": 0.5, "formation_energy_eV_per_atom": -3.214, "structure_is_from": "the Materials Project"}, {"formula": "Pr2O2Te", "space_group": "I4/mmm", "share_of_atoms": 0.5, "formation_energy_eV_per_atom": -3.136, "structure_is_from": "the Materials Project"}], "energy_above_that_mixture_meV_per_atom": -3}, "structure": {"cell": {"a": 4.089, "c": 13.009}, "sites": [["Ce", "2a", 0, 0, 0], ["Pr", "2a", 0, 0, 0.3181], ["O", "4b", 0, 0.5, 0.4115], ["Te", "2a", 0, 0, 0.6623]], "relaxed_in": "r²SCAN", "before_relaxation": {"source": "a calculated one from the Open Quantum Materials Database", "space_group": "I4mm", "cell": {"a": 4.09, "c": 12.983}, "sites": [["Ce", "2a", 0, 0, 0], ["Pr", "2a", 0, 0, 0.3159], ["O", "4b", 0, 0.5, 0.4061], ["Te", "2a", 0, 0, 0.6577]]}}, "notes_on_the_results": {"notes": ["Through its 4 O and 4 Te, Ce shares faces with 4 Ce and 1 Pr, edges with 8 Pr, and corners with 4 Ce and 4 Pr. Through its 4 O and 4 Te, Pr shares faces with 1 Ce and 4 Pr, edges with 8 Ce, and corners with 4 Ce and 4 Pr.", "The formation energy is relative to fcc Ce, double hcp Pr, O₂ molecules and trigonal Te.", "Holding 4f in the core leaves false steps in formation energy from one lanthanide to the next. In our tests against measurement, and relative to La₂O₃, the sesquioxides in plain r²SCAN are bound too weakly by 0.4 eV for each Pr, 0.25 for Nd and 0.1 for Sm, and too strongly by up to 0.1 for Tb to Er and 0.2 for Tm. Gd's and Lu's, with 4f in the valence, are 0.15 and 0.2 too weak on that scale. The steps are smaller in alloys. The energy above the hull mostly cancels these steps. r²SCAN leaves the 4f electron of trivalent Ce at the Fermi level, which can make an insulator a metal. A partly filled 4f shell has several states in r²SCAN, and a calculation can end in one that is up to 0.1 eV per atom above the lowest. A frozen 4f shell overstates the lanthanides' contraction. In our r²SCAN tests against measured cells, insulators' volumes were typically 2% too large with Pr or Nd and 1 to 2% too small with Dy to Tm, against 0.5% too large with Y, La or Lu. Pr's filled 4f level can really lie above the anions' bands, and narrow the gap greatly. Pr₂O₃'s measured optical gap is 3.9 eV (quoted by Boust et al., arXiv:2110.00400), while in our test HSE06 gave 5.3 with Pr's 4f shell frozen.", "The magnetic order is undecided, since an order that lay near or below parallel spins in rougher runs has no final run on this structure.", "A distortion to a lower symmetry strains the crystal by up to 0.4% and shifts atoms by up to 0.03 Å, which is averaged out in the structure that is given. Before that averaging, Ce has 4 O (1 at 2.32, 2 at 2.35 and 1 at 2.37 Å).", "The band gap is indirect, from a point near k = (0.19, 0, 0.66) to the zone-boundary point k = (0, 0, 1). Both edges of the gap belong to the majority spin. The least direct gap within one spin lies at the zone-boundary point k = (0, 0, 1). Here k is in the reciprocal axes of the conventional cell.", "In VASP's r²SCAN, the gap with spin–orbit coupling is 0.31 eV, against 0.36 eV without it. Spin–orbit coupling changes the gap by at most a third, and on average narrows the direct gaps by under a third of the least one, so the bands are taken not to be inverted by it. Its band edges weren't searched for again with spin–orbit coupling, so its gap with that may be too wide."]}, "run_times": {"relaxation_and_ground_state": ["The learned potential PET-OMat, first guess at the structure, which DFT may not use (5 atoms): 10 s on 4 vCPUs (AMD EPYC).", "Our DFT code, r²SCAN single point, 11 runs (spin-polarised): from 19 s (5 atoms, 100 k-points, light settings) to 2.3 min (5 atoms, 405 k-points) on 4 vCPUs (Intel Xeon), summing to 9.4 min.", "Our DFT code, r²SCAN single point, 2 runs (10 atoms, 200 k-points, spin-polarised): 1.8 to 2.0 min each on 16 vCPUs (Intel Xeon).", "Our DFT code, r²SCAN relaxation (5 atoms, 200 k-points, spin-polarised, 7 steps): 2.2 min on 4 vCPUs (Intel Xeon).", "Our DFT code, r²SCAN relaxation (10 atoms, 108 k-points, spin-polarised, 8 steps): 2.8 min on 16 vCPUs (Intel Xeon).", "Our DFT code, r²SCAN single point (5 atoms, 100 k-points, light settings): 6 s on 4 vCPUs (Intel Xeon).", "Our DFT code, r²SCAN single point with band energies (5 atoms, 405 k-points, bands at 298 k-points, spin-polarised): 39 s on 16 vCPUs (AMD EPYC).", "Our DFT code, r²SCAN single point with band energies (5 atoms, 405 k-points, bands at 15 k-points, spin-polarised): 3.2 min on 4 vCPUs (Intel Xeon)."]}}